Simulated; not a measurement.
{"formula": "SrLaB12", "space_group": "P4/mmm", "property": "electric field gradients and quadrupole couplings", "method": {"name": "r²SCAN", "program": "dft", "known_error": "In our tests on 74 crystals, 83 quadrupole couplings of various elements lay typically 10% from the measured ones, and within 25% four times in five, though small ones can be far off."}, "notes": ["The gradients are for atoms at rest. Vzz is the tensor's principal value of largest size. A coupling is the size of eQVzz/h, for the isotope's tabulated quadrupole moment Q (Stone, IAEA, INDC(NDS)-0833, 2021). A site's number counts its element's sites in the structure's order."], "caution": "Some of these results are doubtful; see the notes after them.", "structure": {"cell": {"a": 4.166, "c": 8.34}, "sites": [["Sr", "1a", 0, 0, 0], ["La", "1b", 0, 0, 0.5], ["B", "2h", 0.5, 0.5, 0.1013], ["B", "2h", 0.5, 0.5, 0.3997], ["B", "8t", 0.2015, 0.5, 0.2507]], "relaxed_in": "r²SCAN", "starting_structure": "a calculated one from the Materials Project"}, "values": {"sites": {"Sr": {"Vzz_1e21_V_per_m2": 0.11, "asymmetry": 0.0, "isotope": "87Sr", "quadrupole_coupling_size_MHz": 0.803, "highest_NQR_line_MHz": 0.134}, "La": {"Vzz_1e21_V_per_m2": 0.15, "asymmetry": 0.0, "isotope": "139La", "quadrupole_coupling_size_MHz": 0.742, "highest_NQR_line_MHz": 0.159}, "B1": {"Vzz_1e21_V_per_m2": -1.09, "asymmetry": 0.0, "Vzz_axis": "along c (towards a neighbouring B)", "isotope": "11B", "quadrupole_coupling_size_MHz": 1.07, "highest_NQR_line_MHz": 0.533}, "B2": {"Vzz_1e21_V_per_m2": -1.02, "asymmetry": 0.0, "Vzz_axis": "along c (towards a neighbouring B)", "isotope": "11B", "quadrupole_coupling_size_MHz": 0.998, "highest_NQR_line_MHz": 0.499}, "B3": {"Vzz_1e21_V_per_m2": -1.06, "asymmetry": 0.0, "Vzz_axis": "at right angles to c (towards a neighbouring B)", "isotope": "11B", "quadrupole_coupling_size_MHz": 1.04, "highest_NQR_line_MHz": 0.521}}}, "ground_state": {"method": "r²SCAN", "program": "dft", "energy_above_hull_meV_per_atom": 0, "magnetic_order": "none"}, "notes_on_the_results": {"notes": ["By Löwdin's projections, B1's p orbital along the axis of Vzz holds 0.91 electrons, and the two across it 0.77 each on average; B2's p orbital along the axis of Vzz holds 0.91 electrons, and the two across it 0.79 each on average; B3's p orbital along the axis of Vzz holds 0.91 electrons, and the two across it 0.78 each on average. These counts move charge from anions to cations, so they compare only between sites with like neighbours, and to about 0.03 electron. In our tests an imbalance of under 0.2 electron followed the gradient poorly.", "At Sr and La, a coarser mesh of k-points may change the gradient by up to a quarter, or by 0.04 × 10²¹ V/m² where it is small."]}, "run_times": {"this_property": ["r²SCAN single point with electric field gradients (14 atoms, 1,280 k-points): 7 s on 16 vCPUs (AMD EPYC).", "r²SCAN single point with electric field gradients (14 atoms, 576 k-points): 11 s on 4 vCPUs (AMD EPYC).", "r²SCAN single point (14 atoms, 576 k-points): 14 s on 4 vCPUs (AMD EPYC).", "Together these used 3.5 vCPU-minutes."]}}